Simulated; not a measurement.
{"formula": "Sn6SiO8", "space_group": "F-43m", "property": "piezoelectric response", "method": {"name": "r²SCAN, from the Berry phases and stresses of strained cells, the Born charges and the vibrations at Γ, at 0 K", "program": "dft", "known_error": "In our tests of r²SCAN on three crystals like wurtzite, d₃₃ was 2 to 20% from the measured one, and a soft crystal's coefficients, or those whose electrons' and atoms' parts largely cancel, can be much further off."}, "notes": ["The values leave out spin–orbit coupling.", "The remaining notes are on the crystal's structure and ground state.", "The gap in r²SCAN is typically 20 to 30% too narrow, by our tests."], "caution": "The crystal's structure or ground state is in some doubt; see the notes after the results.", "structure": {"cell": {"a": 10.359}, "sites": [["Sn", "24f", 0.241, 0, 0], ["Si", "4c", 0.25, 0.25, 0.25], ["O", "16e", 0.158, 0.158, 0.158], ["O", "16e", 0.8965, 0.8965, 0.8965]], "relaxed_in": "r²SCAN", "starting_structure": "a calculated one from the Open Quantum Materials Database"}, "values": {"largest_longitudinal_e_C_per_m2": null, "largest_longitudinal_d_pC_per_N": null, "largest_shear_d_pC_per_N": null, "size_of_hydrostatic_d_pC_per_N": null, "largest_longitudinal_g_mV_m_per_N": null, "largest_thickness_coupling_k2_percent": null, "largest_shear_thickness_coupling_k2_percent": null, "largest_clamped_film_e31f_C_per_m2": null, "largest_harvesting_figure_GPa": null, "e_C_per_m2": null, "d_pC_per_N": null}, "ground_state": {"method": "r²SCAN", "program": "dft", "energy_above_hull_meV_per_atom": 54, "magnetic_order": "none"}, "notes_on_the_results": {"notes": ["No reliable coefficients were found. A vibration at Γ is imaginary, at 89i cm⁻¹, so in r²SCAN the crystal would distort, unless zero-point motion or heat holds it. The response to a strain is given only at a minimum. That vibration's kinetic energy is 57% Sn and 43% O. Moving the atoms along the vibration at 89i cm⁻¹ would lower the space group to I-4, R3 or Cm, or further, depending on how its components are combined.", "The remaining notes are on the crystal's structure and ground state.", "Another structure of this formula, a measured one (COD 9010609) in space group P6_3mc, lies 9 meV per atom below the crystal."]}, "run_times": {"this_property": ["r²SCAN DFPT Γ-point phonons, permittivity and Born charges with their ground state (15 atoms, 4×4×4 k-mesh, 6×6×6 k-mesh for the field's response in a reduced basis): 5.6 min on 16 vCPUs (Intel Xeon)."]}}